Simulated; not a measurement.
{"formula": "C12H10N2S6", "space_group": "P-1", "property": "spin–orbit splittings at the band edges", "method": {"name": "r²SCAN with spin–orbit coupling", "program": "dft", "known_error": "In our tests on 11 semiconductors with no atom heavier than tellurium, r²SCAN's split-off energies were typically 5% under the measured ones (in Carrier and Wei, arXiv:cond-mat/0403409), while its gaps are usually too narrow, and its spin splittings have had only one test against measurement (Sakano et al., arXiv:1205.3005)."}, "notes": ["The bands, and so the gap, were made self-consistent with spin–orbit coupling, with no atom moved.", "The crystal has an inversion, which with time reversal keeps every level twofold, so no band's spins are split.", "Coordinates of k are in the reciprocal axes of the conventional cell."], "caution": "The crystal's structure or ground state is in some doubt; see the notes after the results.", "values": {"r²SCAN_gap_without_the_coupling_eV": 0.67, "r²SCAN_gap_with_the_coupling_eV": 0.67, "valence_top_at": "Γ", "conduction_bottom_at": "near k = (0.33, 0.5, −0.25)", "valence_spin_splitting_meV": 0, "valence_spin_splitting_coefficient_α_eV_Å": 0, "conduction_spin_splitting_meV": 0, "conduction_spin_splitting_coefficient_α_eV_Å": 0}, "structure": {"cell": {"a": 7.684, "b": 8.734, "c": 12.371, "alpha": 75.74, "beta": 77.55, "gamma": 73.1}, "sites": [["C", "2i", 0.0034, 0.0568, 0.2488], ["C", "2i", 0.0101, 0.6855, 0.4129], ["C", "2i", 0.0119, 0.4354, 0.7544], ["C", "2i", 0.0599, 0.8622, 0.6597], ["C", "2i", 0.0651, 0.7381, 0.491], ["C", "2i", 0.189, 0.3692, 0.7123], ["C", "2i", 0.2396, 0.6863, 0.0071], ["C", "2i", 0.242, 0.7987, 0.623], ["C", "2i", 0.2629, 0.508, 0.0625], ["C", "2i", 0.3342, 0.0917, 0.9138], ["C", "2i", 0.3825, 0.8028, 0.678], ["C", "2i", 0.4706, 0.1599, 0.8203], ["H", "2i", 0.1423, 0.7232, 0.9475], ["H", "2i", 0.189, 0.7653, 0.0689], ["H", "2i", 0.2071, 0.1014, 0.8838], ["H", "2i", 0.307, 0.4303, -0.0005], ["H", "2i", 0.2987, 0.1546, 0.9847], ["H", "2i", 0.3628, 0.4648, 0.1211], ["H", "2i", 0.3714, 0.7065, 0.9604], ["H", "2i", 0.3936, 0.9627, 0.9447], ["H", "2i", 0.4043, 0.8425, 0.1501], ["H", "2i", 0.5122, 0.0922, 0.7517], ["N", "2i", 0.0578, 0.9884, 0.1743], ["N", "2i", 0.4955, 0.8046, 0.726], ["S", "2i", 0.0478, 0.4587, 0.1358], ["S", "2i", 0.1005, 0.1582, 0.4112], ["S", "2i", 0.16, 0.5754, 0.3146], ["S", "2i", 0.2238, 0.2803, 0.5939], ["S", "2i", 0.297, 0.7069, 0.5058], ["S", "2i", 0.3821, 0.376, 0.7609]], "relaxed_in": "r²SCAN+rVV10", "starting_structure": "a measured one from the Crystallography Open Database"}, "ground_state": {"method": "r²SCAN+rVV10", "program": "dft", "energy_above_hull_meV_per_atom": 314, "magnetic_order": "none"}, "notes_on_the_results": {"notes": ["Without the coupling, neither edge is a threefold level that lies clear of the other bands, so no split-off energy is given.", "The remaining notes are on the crystal's structure and ground state.", "Its volume ends 7% smaller than in the measured structure from which it began. The calculation leaves out thermal and zero-point expansion.", "In our tests on crystals of molecules, so narrow a gap in r²SCAN+rVV10 was typically 25 to 40% narrower than HSE06's, which may itself be too narrow."]}, "run_times": {"this_property": ["r²SCAN single point, 2 runs (60 atoms): 13 s (18 k-points) and 46 s (60 k-points) on 16 vCPUs (Intel Xeon).", "r²SCAN single point with band energies, 2 runs (60 atoms, 32 k-points): 33 s (bands at 22 k-points) and 72 s (bands at 77 k-points) on 16 vCPUs (Intel Xeon).", "r²SCAN+SOC single point with band energies (60 atoms, 18 k-points, with a search for the band edges over many further k-points): 68 s on 16 vCPUs (Intel Xeon).", "Together these used 62 vCPU-minutes."]}}